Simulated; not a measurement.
{"formula": "La8Ir2Pt3", "space_group": "C2/m", "property": "Bader charges", "method": {"name": "r²SCAN, with Bader's analysis of the density", "program": "our DFT code", "known_error": "In our tests on over 100 crystals, our DFT code's and VASP's mean charges of an element differed by 0.01 e in the median, and by about 0.3 e at most, in perchlorates, where our DFT code's match a calculation with all the electrons."}, "notes": ["Sites are numbered by element in the order of the structure's list, and are given only where an element's atoms differ by 0.05 e or more.", "A Bader charge is not an oxidation state: in a salt it's usually smaller, and in an alloy it also counts how the atoms share the space.", "Our own script averages the atoms' charges, and gives any maximum of the density on a bond between two like atoms of a non-metal or metalloid to those atoms.", "Electrons between the atoms, as in an electride, count as an atom's unless the density has a maximum there.", "The values leave out spin–orbit coupling."], "structure": {"cell": {"a": 14.79, "b": 8.56, "c": 7.145, "beta": 109.91}, "sites": [["La", "4i", 0.1214, 0, 0.7404], ["La", "4i", 0.3731, 0, 0.2807], ["La", "8j", 0.1312, 0.2374, 0.2687], ["Ir", "4i", 0.2539, 0, 0.5154], ["Pt", "2a", 0, 0, 0], ["Pt", "4h", 0, 0.2521, 0.5]], "relaxed_in": "r²SCAN", "starting_structure": "a calculated one from the Alexandria database"}, "values": {"mean_charges_e": {"La": 1.19, "Ir": -2.04, "Pt": -1.82}, "charges_of_unlike_sites_e": {"La1": 1.22, "La2": 1.04, "La3": 1.25, "Pt1": -1.74, "Pt2": -1.85}, "mean_basin_volumes_Å3": {"La": 31.1, "Ir": 35.7, "Pt": 35.0}}, "ground_state": {"method": "r²SCAN", "program": "our DFT code", "energy_above_hull_meV_per_atom": 29, "magnetic_order": "none"}, "run_times": {"this_property": ["Our DFT code, r²SCAN single point with Bader charges (13 atoms, 216 k-points): 25 s on 16 vCPUs (AMD EPYC)."]}}